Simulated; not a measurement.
{"formula": "K2NbBr2Cl4", "space_group": "C2/m", "property": "band gap", "method": {"name": "HSE06, without phonons or spin–orbit coupling", "program": "dft", "known_error": "In our one test on a magnet of a 4d or 5d metal HSE06's gap was about 2 eV wider than the measured one, and in 44 magnetic insulators of 3d metals it missed by 0.7 eV on average."}, "notes": ["The least direct gap is taken within one spin.", "An atomic sphere holds only a third to three quarters of a 4d or 5d ion's spin.", "Coordinates of k are in the reciprocal axes of the conventional cell.", "The remaining notes are on the crystal's structure and ground state.", "r²SCAN+rVV10 can choose the wrong magnetic order, or give one to a crystal that really has none."], "caution": "The crystal's structure or ground state is in some doubt; see the notes after the results.", "values": {"band_gap_eV": 1.24, "gap_type": "indirect", "valence_top_at": "zone-boundary point k = (1, 0, 0)", "conduction_bottom_at": "Γ", "least_direct_gap_eV": 1.32, "least_direct_gap_at": "zone-boundary point k = (1, 0, 0)", "sizes_of_the_largest_moments_within_atomic_spheres_μB": {"Nb": 0.64}}, "structure": {"cell": {"a": 12.545, "b": 6.897, "c": 7.064, "beta": 124.23}, "sites": [["K", "4i", 0.2487, 0, 0.7729], ["Nb", "2a", 0, 0, 0], ["Br", "4i", 0.2477, 0, 0.3032], ["Cl", "8j", 0.0268, 0.2437, 0.7857]], "relaxed_in": "r²SCAN+rVV10", "starting_structure": "a calculated one from the Alexandria database"}, "ground_state": {"method": "r²SCAN+rVV10", "program": "dft", "energy_above_hull_meV_per_atom": 3, "band_gap_eV": 0.13, "magnetic_order": "ferromagnetic", "kind_of_order_is_decided_in_this_method": false}, "notes_on_the_results": {"notes": ["Both edges belong to the majority spin.", "The remaining notes are on the crystal's structure and ground state.", "The magnetic order is undecided, since the lowest states are too close to rank with confidence.", "The gap depends on the order: in r²SCAN+rVV10 and on the same k-points, another state, with opposed spins and no net moment, has a gap that is 0.29 eV wider."]}, "run_times": {"this_property": ["HSE06 single point with band energies, 2 runs (9 atoms, 3×3×3 k-mesh, spin-polarised): 11 s (bands at 6 k-points) and 11 s (bands at 5 k-points) on 16 vCPUs (AMD EPYC)."]}}